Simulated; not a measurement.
{"formula": "Ca6Au3Zn", "space_group": "P2_1/m", "property": "Mössbauer parameters", "of": {"nucleus": "197Au"}, "method": {"name": "r²SCAN", "program": "dft", "known_error": "Those of linear gold(I) were 11 to 38% too small, and those of square-planar gold(III) up to 1.9 mm/s off, most of all where the measured one is near zero."}, "notes": ["Spin–orbit coupling is left out, which can move the gradients at and beside Au. In our tests it moved some heavy elements' by next to nothing, and Bi's in Bi₂Se₃ by over half.", "Where the asymmetry is near 1, the signs and Vzz's axis say little.", "The line was fitted to shifts from −1.47 to +2.45 mm/s, so one outside that range may be further off."], "structure": {"cell": {"a": 10.932, "b": 4.39, "c": 12.986, "beta": 110.87}, "sites": [["Ca", "2e", 0.0249, 0.25, 0.3886], ["Ca", "2e", 0.0744, 0.25, 0.9094], ["Ca", "2e", 0.3945, 0.25, 0.573], ["Ca", "2e", 0.658, 0.25, 0.9033], ["Ca", "2e", 0.6595, 0.25, 0.2018], ["Ca", "2e", 0.7533, 0.25, 0.6754], ["Au", "2e", 0.1431, 0.25, 0.1639], ["Au", "2e", 0.3989, 0.25, 0.9653], ["Au", "2e", 0.802, 0.25, 0.4636], ["Zn", "2e", 0.4144, 0.25, 0.285]], "relaxed_in": "r²SCAN", "starting_structure": "a calculated one from the Alexandria database"}, "values": {"sites": {"Au1": {"isomer_shift_mm_per_s": null, "quadrupole_splitting_mm_per_s": -1.7, "Vzz_1e21_V_per_m2": -15.8, "asymmetry": 0.28, "Vzz_axis": "along a"}, "Au2": {"isomer_shift_mm_per_s": null, "quadrupole_splitting_mm_per_s": -2.23, "Vzz_1e21_V_per_m2": -18.8, "asymmetry": 0.86, "Vzz_axis": "at 83° to its shortest bond (to Ca)"}, "Au3": {"isomer_shift_mm_per_s": null, "quadrupole_splitting_mm_per_s": -1.04, "Vzz_1e21_V_per_m2": -9.6, "asymmetry": 0.34, "Vzz_axis": "towards a neighbouring Ca"}}}, "ground_state": {"method": "r²SCAN", "program": "dft", "energy_above_hull_meV_per_atom": 79, "magnetic_order": "none"}, "notes_on_the_results": {"notes": ["The parameters are for atoms at rest. Velocities are for the γ ray of 77.3 keV. The splitting has the sign of eQVzz, for the ground level's tabulated quadrupole moment Q of +547 mb (Stone, IAEA, INDC(NDS)-0833, 2021). A site's number counts its element's sites in the structure's order.", "At Au1 the isomer shift comes out as +6.59 mm/s.", "At Au2 the isomer shift comes out as +6.76 mm/s.", "At Au3 the isomer shift comes out as +7.95 mm/s.", "By Löwdin's projections in the DFT code, Au1's d orbitals hold 9.70 electrons, and dxy + dx²−y² − (dxz + dyz)/2 − dz² is −0.01, with z along the axis of Vzz; Au2's d orbitals hold 9.71 electrons, and dxy + dx²−y² − (dxz + dyz)/2 − dz² is −0.01, with z along the axis of Vzz; Au3's d orbitals hold 9.69 electrons, and dxy + dx²−y² − (dxz + dyz)/2 − dz² is 0.00, with z along the axis of Vzz. These counts move charge from anions to cations, so they compare only between sites with like neighbours, and to about 0.03 electron. A positive imbalance makes Vzz more positive, but uneven p orbitals, which aren't counted, often outweigh it.", "The isomer shift is against a source in Pt, from the density at the nucleus by a straight line that is fitted to the measured shifts of 12 sites. It misses those by nearly a fifth of their range, so the shift isn't given as a value."]}, "run_times": {"this_property": ["r²SCAN single point with electric field gradients (20 atoms, 320 k-points): 3.6 min on 16 vCPUs (Intel Xeon).", "r²SCAN single point with electric field gradients on a coarser k-mesh as a check (20 atoms, 160 k-points): 3.4 min on 4 vCPUs (Intel Xeon).", "r²SCAN single point (20 atoms, 160 k-points): 25 s on 16 vCPUs (AMD EPYC).", "Together these used 78 vCPU-minutes."]}}